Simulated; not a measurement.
{"formula": "La2Co15Cu2", "space_group": "R-3m", "property": "relaxed structure and formation energy", "method": {"name": "r²SCAN", "program": "dft", "known_error": "On magnetic metals in our tests, it missed measured formation enthalpies by 0.08 eV per atom and volumes by 2% on average. Its competing phases and elements may have used any of our builds. Put on one zero, their energies agreed within 0.13 meV per atom in nine of ten, but about one magnetic run in fifty ended in another state."}, "notes": ["A learned potential took the relaxation's first steps, and DFT finished it. No distortion of lower symmetry was looked for, except any that an order of spins or orbitals brings, so the crystal may be unstable against one.", "The hull is built from a list of measured and predicted phases of these elements, in the same method. Most of those were relaxed by a learned potential and then loosely by DFT, which in a few left the potential's cell as it was.", "In our tests the cohesive energies of 22 transition metals missed by 0.4 eV per atom on average, and a compound carries its elements' errors in proportion.", "The states at the Fermi level are averaged over about 0.1 eV.", "A label such as Co1 counts that element's sites, in the structure's order.", "The formation energy is relative to double hcp La, ferromagnetic fcc Co (lower in r²SCAN than its usual form) and fcc Cu.", "Our list of phases has no other structure of this formula, so none was compared.", "r²SCAN puts the magnetic metals Cr, Fe and Co too low in energy beside many of their compounds, so one that has been made can seem unstable, most of all where that element is among its competing phases. In our tests, the formation energies of CoSb, Co₂P, Zr₂Co, HfCo₂, FeGe, FeSi and Cr₃Si lay about 0.1 to 0.2 eV per atom above measured ones, but those of Pt's alloys with Cr or Fe (CrPt₃, FePt, FePt₃ and Fe₃Pt) lay about as far below.", "r²SCAN can give a metal moments that are too large, or that the real one lacks, and can choose the wrong order."], "structure": {"cell": {"a": 8.495, "c": 12.212}, "sites": [["La", "6c", 0, 0, 0.3375], ["Co", "9d", 0.5, 0, 0.5], ["Co", "18f", 0.2792, 0, 0], ["Co", "18h", 0.1662, 0.8338, 0.1726], ["Cu", "6c", 0, 0, 0.0974]], "relaxed_in": "r²SCAN", "before_relaxation": {"source": "a calculated one from the Alexandria database", "space_group": "R-3m", "cell": {"a": 8.478, "c": 12.185}, "sites": [["La", "6c", 0, 0, 0.3443], ["Co", "9d", 0.5, 0, 0.5], ["Co", "18f", 0.2832, 0, 0], ["Co", "18h", 0.1649, 0.8351, 0.1789], ["Cu", "6c", 0, 0, 0.0996]]}}, "values": {"formation_energy_eV_per_atom": 0.016, "energy_above_hull_meV_per_atom": 55, "cohesive_energy_eV_per_atom": 4.54, "band_gap_eV": 0.0, "states_at_fermi_level_per_eV_per_atom": 0.73, "unenhanced_sommerfeld_coefficient_mJ_per_K2_per_mol_of_atoms": 1.72, "density_g_per_cm3": 8.41, "volume_Å3_per_atom": 13.39, "magnetic_order": "ferromagnetic", "kind_of_order_is_decided_in_this_method": true, "net_moment_μB_per_formula_unit": 25.27, "dimensions_of_bonding": 3, "is_polar": false, "nearest_neighbours_Å": {"Co–Co": 2.37, "Cu–Cu": 2.38, "La–Cu": 2.93}, "neighbours": {"La": "1 Cu at 2.93 Å, 18 Co at 3.09 to 3.22 Å and 1 La at 3.97 Å", "Co1": "8 Co (4 at 2.39 and 4 at 2.45 Å), 2 Cu at 2.59 Å and 2 La at 3.22 Å [icosahedron]", "Co2": "8 Co at 2.37 to 2.71 Å, 2 Cu at 2.65 Å and 2 La at 3.09 Å [distorted icosahedron]", "Co3": "8 Co (4 at 2.45, 2 at 2.46 and 2 at 2.71 Å), 1 Cu at 2.61 Å and 3 La (1 at 3.11, 1 at 3.17 and 1 at 3.21 Å) [distorted icosahedron]", "Cu": "1 Cu at 2.38 Å, 12 Co (3 at 2.59, 3 at 2.61 and 6 at 2.65 Å) and 1 La at 2.93 Å"}, "lowest_mixture_of_other_formulas": [{"formula": "LaCo13", "space_group": "Fm-3c", "share_of_atoms": 0.737, "formation_energy_eV_per_atom": -0.012, "structure_is_from": "the Materials Project"}, {"formula": "LaCu2", "space_group": "P6/mmm", "share_of_atoms": 0.158, "formation_energy_eV_per_atom": -0.195, "structure_is_from": "the Materials Project"}, {"formula": "Co", "share_of_atoms": 0.105}], "energy_above_that_mixture_meV_per_atom": 55}, "run_times": {"relaxation_and_ground_state": ["The learned potential PET-OMat, first guess at the structure, which DFT may not use (19 atoms): 7 s on 4 vCPUs (AMD EPYC).", "r²SCAN single point, 2 runs (19 atoms): 22 s (175 k-points, light settings) and 23 s (50 k-points, spin-polarised) on 4 vCPUs (Intel Xeon).", "r²SCAN single point, 16 runs (spin-polarised): from 9 s (19 atoms, 196 k-points, light settings) to 2.8 min (19 atoms, 175 k-points, light settings) on 16 vCPUs, summing to 16 min.", "r²SCAN relaxation, 3 runs (19 atoms, 175 k-points, spin-polarised): from 36 s to 58 s (both of those: 6 steps) on 16 vCPUs (Intel Xeon), summing to 2.4 min.", "r²SCAN single point with band energies (19 atoms, 400 k-points, bands at 110 k-points, spin-polarised): 62 s on 16 vCPUs (Intel Xeon).", "Together these used 5.3 vCPU-hours."]}}